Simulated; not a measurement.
{"formula": "Cs3Tl(SeO4)2", "space_group": "P-3m1", "property": "Bader charges", "method": {"name": "r²SCAN, with Bader's analysis of the density", "program": "our DFT code", "known_error": "In our tests on over 100 crystals, our DFT code's and VASP's mean charges of an element differed by 0.01 e in the median, and by about 0.3 e at most, in perchlorates, where our DFT code's match a calculation with all the electrons."}, "notes": ["A Bader charge is not an oxidation state: in a salt it's usually smaller, and in an alloy it also counts how the atoms share the space.", "Our own script averages the atoms' charges, and gives any maximum of the density on a bond between two like atoms of a non-metal or metalloid to those atoms.", "The values leave out spin–orbit coupling.", "The remaining notes are on the crystal's structure and ground state.", "The gap in r²SCAN is typically 20 to 30% too narrow, by our tests.", "With spin–orbit coupling a gap in r²SCAN is usually too narrow, so it needn't be nearer the real one than the gap without."], "structure": {"cell": {"a": 6.445, "c": 8.31}, "sites": [["Cs", "1a", 0, 0, 0], ["Cs", "2d", "1/3", "2/3", 0.3255], ["Tl", "1b", 0, 0, 0.5], ["Se", "2d", "1/3", "2/3", 0.7784], ["O", "2d", "1/3", "2/3", 0.9749], ["O", "6i", 0.1943, 0.8057, 0.7073]], "relaxed_in": "r²SCAN", "starting_structure": "a calculated one from the Alexandria database"}, "values": {"mean_charges_e": {"Cs": 0.9, "Tl": 0.87, "Se": 2.91, "O": -1.17}, "mean_basin_volumes_Å3": {"Cs": 35.9, "Tl": 27.5, "Se": 8.6, "O": 18.3}}, "ground_state": {"method": "r²SCAN", "program": "our DFT code", "energy_above_hull_meV_per_atom": 10, "magnetic_order": "none"}, "run_times": {"this_property": ["Our DFT code, r²SCAN single point with Bader charges (14 atoms, 144 k-points): 28 s on 4 vCPUs (Intel Xeon)."]}}